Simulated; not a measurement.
{"formula": "YbHgSn", "space_group": "P6_3mc", "property": "Bader charges", "method": {"name": "r²SCAN, with Bader's analysis of the density", "program": "our DFT code", "known_error": "In our tests on over 100 crystals, our DFT code's and VASP's mean charges of an element differed by 0.01 e in the median, and by about 0.3 e at most, in perchlorates, where our DFT code's match a calculation with all the electrons."}, "notes": ["A Bader charge is not an oxidation state: in a salt it's usually smaller, and in an alloy it also counts how the atoms share the space.", "Our own script averages the atoms' charges, and gives any maximum of the density on a bond between two like atoms of a non-metal or metalloid to those atoms.", "Electrons between the atoms, as in an electride, count as an atom's unless the density has a maximum there.", "The values leave out spin–orbit coupling.", "The remaining notes are on the crystal's structure and ground state.", "r²SCAN binds trivalent Yb too weakly, by about 0.6 eV for each Yb atom beyond its usual error, and divalent YbCl₂ by 0.4, in our tests against measurement. It also puts Yb's filled 4f levels too high, which narrows the gap of a compound of divalent Yb or closes it."], "caution": "The crystal's structure or ground state is in some doubt; see the notes after the results.", "values": {"mean_charges_e": {"Yb": 1.36, "Hg": -0.87, "Sn": -0.48}, "mean_basin_volumes_Å3": {"Yb": 18.2, "Hg": 29.0, "Sn": 29.9}}, "structure": {"cell": {"a": 4.826, "c": 7.649}, "sites": [["Yb", "2a", 0, 0, 0], ["Hg", "2b", "1/3", "2/3", 0.1843], ["Sn", "2b", "1/3", "2/3", 0.7825]], "relaxed_in": "r²SCAN", "starting_structure": "a calculated one from the Materials Project"}, "ground_state": {"method": "r²SCAN", "program": "our DFT code", "energy_above_hull_meV_per_atom": 0, "magnetic_order": "none"}, "notes_on_the_results": {"notes": ["The remaining notes are on the crystal's structure and ground state.", "Learned potentials relaxed some other structures of this formula and put them higher, and DFT didn't calculate them, so one may still be lower.", "Spin–orbit coupling takes the ground state's density of states at the Fermi level from 0.23 to 0.44 per eV per atom."]}, "run_times": {"this_property": ["Our DFT code, r²SCAN single point with Bader charges (6 atoms, 700 k-points): 31 s on 4 vCPUs (AMD EPYC)."]}}